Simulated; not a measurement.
{"formula": "LiPmSmZn", "space_group": "P4mm", "property": "pair of antisites", "of": {"defect": "Pm and Sm on each other's sites", "charge": 0}, "method": {"name": "r²SCAN supercell, relaxed in a fixed cell", "program": "our DFT code", "known_error": "It wasn't checked against measurement; in our tests larger cells changed it by up to 0.52 eV, and may change it by more where the two atoms aren't neighbours or leave their sites."}, "notes": ["The remaining notes are on the crystal's structure and ground state.", "Pm and Sm are calculated as trivalent, with their 4f electrons held in the core, so those moments and levels are left out. Their PAW files are pslibrary's, regenerated with an added f projector that was set by agreement with VASP."], "caution": "The crystal's structure or ground state is in some doubt; see the notes after the results.", "values": {"energy_to_exchange_two_nearby_atoms_eV": 0.0}, "structure": {"cell": {"a": 3.712, "c": 7.48}, "sites": [["Li", "1a", 0, 0, 0], ["Pm", "1b", 0.5, 0.5, 0.2779], ["Sm", "1b", 0.5, 0.5, 0.7271], ["Zn", "1a", 0, 0, 0.5057]], "relaxed_in": "r²SCAN", "starting_structure": "a calculated one from the Alexandria database"}, "ground_state": {"method": "r²SCAN", "program": "our DFT code", "energy_above_hull_meV_per_atom": 44, "magnetic_order_without_4f_moments": "ferromagnetic", "kind_of_order_is_decided_in_this_method": false}, "notes_on_the_results": {"notes": ["Two nearby atoms of unlike elements, from among Li, Pm, Sm and Zn, were exchanged in a ferromagnetic supercell of 48 atoms that repeats every 11.2 Å, and all atoms were relaxed in the fixed cell.", "The cheapest pair is Pm–Sm (3.36 Å), whose exchange takes 0.00 eV.", "The mean distance to the atoms that were nearest to each site goes from 3.25 to 3.25 Å with Sm on Pm's site (4 Li, 1 Pm and 4 Zn, which end at 3.12 to 3.37 Å) and from 3.23 to 3.24 Å with Pm on Sm's site (4 Li, 1 Sm and 4 Zn, which end at 3.11 to 3.37 Å).", "A learned potential (PET-OMat) gave DFT its first guesses, and found no other low minimum by pushing the atoms around this pair, leaving aside any in which it goes back. Also relaxed: Li–Zn (3.70 Å), 0.17 eV higher; Li–Zn (3.78 Å), 0.18 eV higher; Li–Pm (3.35 Å), 0.84 eV higher; Li–Sm (3.32 Å), 0.85 eV higher. That comparison is only on the relaxation's coarser k-points. Further pairs were relaxed only with that potential, which puts Pm–Zn (3.13 Å) and Sm–Zn (3.10 Å) higher, though it can misrank them.", "The remaining notes are on the crystal's structure and ground state.", "The magnetic order is undecided, since the lowest states are too close to rank with confidence. DFT often gives a metal weak moments, outside its 4f shells, that the real one lacks, so this one's may not be real. In the real crystal, ordered 4f spins can induce such weak moments, and set their order."]}, "run_times": {"this_property": ["The learned potential PET-OMat, relaxations of a supercell with an antisite pair (48 atoms, 7 defect positions): 25 s on 16 vCPUs (Intel Xeon).", "Our DFT code, r²SCAN relaxation in a fixed cell, 6 runs (48 atoms, 18 k-points, spin-polarised): from 2.0 min (3 steps) to 10 min (4 steps) on 16 vCPUs, summing to 28 min.", "Our DFT code, r²SCAN single point, 2 runs (spin-polarised): 3.1 min (4 atoms, 1,728 k-points) and 50 min (48 atoms, 144 k-points) on 16 vCPUs (Intel Xeon).", "Our DFT code, r²SCAN single point (4 atoms, 216 k-points, spin-polarised): 2.2 min on 4 vCPUs (Intel Xeon).", "Together these used 22 vCPU-hours.", "Its runs, timed or not, include those on the perfect crystal."]}}